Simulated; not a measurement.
{"series": "Defects on a site of Co in fluorite-type CoSi2", "what_changes": "the guest", "about": "These values are gathered from the members' own records, and the series may have further members that aren't given here. A pair of members is compared in the methods that have both. The methods disagree on it if two put it in opposite orders, each by more than any stated margin, and it's otherwise too close to tell if one is within that margin. Signs are counted likewise. A percentage is null where the mean size is within the margin. Agreement between methods doesn't show that they're right.", "quantities": [{"quantity": "the relaxation volume, in Å³", "methods_and_checks": ["Plane-wave PAW DFT, from supercells' stresses, with each method on its own lattice. On about 4×4×4 k-points the main method (PBEsol, or RPBE in Fe, Co and Ni) missed 63 measured volumes of solutes and vacancies in elemental metals by just over 25% of their mean size on average, with every clear sign right, which narrowly fails a mark that was set beforehand. It was worst in iron and for both vacancies that were checked, whose contractions came out about twice the measured ones. No compound was checked. The series' departures from straight lines depend on the k-mesh, and are unsure."], "members": [{"member": "Ag on a site of Co", "PBEsol": 11.4, "r²SCAN": 11.7, "RPBE": 12.5}, {"member": "Al on a site of Co", "PBEsol": 10.6, "r²SCAN": 10.5, "RPBE": 11.1}, {"member": "Au on a site of Co", "PBEsol": 11.7, "r²SCAN": 11.9, "RPBE": 12.5}, {"member": "Be on a site of Co", "PBEsol": -0.4, "r²SCAN": -0.4, "RPBE": -0.7}, {"member": "Cd on a site of Co", "PBEsol": 15.5, "r²SCAN": 16.0, "RPBE": 17.3}, {"member": "Cr on a site of Co", "PBEsol": 5.0, "r²SCAN": 7.3, "RPBE": 6.1}, {"member": "Cu on a site of Co", "PBEsol": 3.2, "r²SCAN": 3.2, "RPBE": 3.7}, {"member": "Fe on a site of Co", "PBEsol": 0.6, "r²SCAN": 0.7, "RPBE": 0.7}, {"member": "Ga on a site of Co", "PBEsol": 9.6, "r²SCAN": 9.5, "RPBE": 10.5}, {"member": "Ge on a site of Co", "PBEsol": 10.7, "r²SCAN": 10.5, "RPBE": 11.5}, {"member": "Hf on a site of Co", "PBEsol": 15.5, "r²SCAN": 16.4, "RPBE": 17.0}, {"member": "In on a site of Co", "PBEsol": 18.4, "r²SCAN": 18.8, "RPBE": 20.2}, {"member": "Ir on a site of Co", "PBEsol": 8.0, "r²SCAN": 8.1, "RPBE": 8.0}, {"member": "Li on a site of Co", "PBEsol": 3.4, "r²SCAN": 4.0, "RPBE": 4.0}, {"member": "Mg on a site of Co", "PBEsol": 14.6, "r²SCAN": 14.9, "RPBE": 15.8}, {"member": "Mn on a site of Co", "PBEsol": 3.2, "r²SCAN": 4.6, "RPBE": 3.9}, {"member": "Mo on a site of Co", "PBEsol": 9.7, "r²SCAN": 10.0, "RPBE": 10.2}, {"member": "Nb on a site of Co", "PBEsol": 12.4, "r²SCAN": 13.0, "RPBE": 13.2}, {"member": "Ni on a site of Co", "PBEsol": 0.8, "r²SCAN": 0.7, "RPBE": 0.9}, {"member": "P on a site of Co", "PBEsol": 6.7, "r²SCAN": 6.5, "RPBE": 6.9}, {"member": "Pd on a site of Co", "PBEsol": 8.1, "r²SCAN": 8.3, "RPBE": 8.6}, {"member": "Pt on a site of Co", "PBEsol": 9.0, "r²SCAN": 9.1, "RPBE": 9.2}, {"member": "Re on a site of Co", "PBEsol": 9.5, "r²SCAN": 9.5, "RPBE": 9.8}, {"member": "Rh on a site of Co", "PBEsol": 6.7, "r²SCAN": 6.9, "RPBE": 6.9}, {"member": "Ru on a site of Co", "PBEsol": 7.0, "r²SCAN": 7.2, "RPBE": 7.1}, {"member": "S on a site of Co", "PBEsol": 8.8, "r²SCAN": 9.0, "RPBE": 9.6}, {"member": "Sb on a site of Co", "PBEsol": 20.7, "r²SCAN": 20.7, "RPBE": 22.0}, {"member": "Sc on a site of Co", "PBEsol": 14.6, "r²SCAN": 15.9, "RPBE": 16.2}, {"member": "Si on a site of Co", "PBEsol": 7.6, "r²SCAN": 7.3, "RPBE": 7.7}, {"member": "Sn on a site of Co", "PBEsol": 19.8, "r²SCAN": 20.0, "RPBE": 21.3}, {"member": "Ta on a site of Co", "PBEsol": 12.5, "r²SCAN": 13.1, "RPBE": 13.5}, {"member": "Ti on a site of Co", "PBEsol": 10.2, "r²SCAN": 10.8, "RPBE": 11.1}, {"member": "W on a site of Co", "PBEsol": 10.3, "r²SCAN": 10.6, "RPBE": 10.9}, {"member": "Y on a site of Co", "PBEsol": 21.1, "r²SCAN": 22.7, "RPBE": 23.5}, {"member": "Zn on a site of Co", "PBEsol": 7.0, "r²SCAN": 7.0, "RPBE": 7.9}, {"member": "Zr on a site of Co", "PBEsol": 16.3, "r²SCAN": 17.6, "RPBE": 17.6}, {"member": "a vacancy of Co", "PBEsol": -4.4, "r²SCAN": -3.7, "RPBE": -4.8}, {"member": "vanadium on a site of Co", "PBEsol": 6.9, "r²SCAN": 7.3, "RPBE": 7.5}], "agreement": {"margin": 0.7, "all methods": {"on_each_member's_sign": {"agree": 35, "disagree": 0, "too_close_to_tell": 3}, "on_each_pair's_order": {"agree": 634, "disagree": 1, "too_close_to_tell": 68}}, "r²SCAN against PBEsol": {"on_each_member's_sign": {"agree": 35, "disagree": 0, "too_close_to_tell": 3}, "on_each_pair's_order": {"agree": 643, "disagree": 1, "too_close_to_tell": 59}, "mean_difference": 0.392, "mean_absolute_difference_as_percent_of_the_mean_size": 4.5, "mean_absolute_difference_in_changes_between_members_as_percent_of_their_mean_size": 8.6}, "RPBE against PBEsol": {"on_each_member's_sign": {"agree": 36, "disagree": 0, "too_close_to_tell": 2}, "on_each_pair's_order": {"agree": 646, "disagree": 0, "too_close_to_tell": 57}, "mean_difference": 0.753, "mean_absolute_difference_as_percent_of_the_mean_size": 8.1, "mean_absolute_difference_in_changes_between_members_as_percent_of_their_mean_size": 10.5}}}]}